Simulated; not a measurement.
{"reaction": "ZrEt(NMe2)3 → ZrEt(NMe2)2 + NMe2", "what": "Loss of NMe2 from tris(dimethylamido)(ethyl)zirconium as a radical, in the gas", "ligands": {"Et": "ethyl", "NMe2": "dimethylamido"}, "about": "Each species is calculated as one uncharged molecule in vacuum, in its lowest form found, whatever its form in a real solid, liquid or vapour. Molecules are chosen to fill series, and some have never been made.", "series": ["Loss of NMe2 from MEt(NMe2)3 as a radical, in the gas", "Loss of X from ZrEtX3 as a radical, in the gas", "Loss of NMe2 from Zr(NMe2)3Z as a radical, in the gas"], "method": {"program": "The DFT code, in Gaussian basis sets, with all electrons and scalar relativity (X2C).", "structures": "Shapes, conformers and spins were searched with the learned potential OrbMol-v2. The lowest few of each spin were then relaxed in PBE0-D3(BJ), which also gave the harmonic vibrations. That used x2c-TZVPPall on C and H, and the energies' basis on other atoms.", "energies": "Single points on those structures, each with a search for lower electronic states, in x2c-TZVPPall (quadruple zeta from K on) with added diffuse functions, and with no counterpoise correction. Open shells are unrestricted, and so is a singlet where that lowers it. Each species has the spin that is lowest in ωB97M-V, which is the main method. ωB97M(2) is a double hybrid. Its second-order term can fail badly for a partly filled d shell, above all in the first row.", "CCSD(T)": "On restricted Hartree–Fock orbitals, in x2c-TZVPPall, plus MP2's change on going to x2c-QZVPPall with added diffuse functions. Hf to Hg instead have cc-pwCVTZ-PP and cc-pwCVQZ-PP, with core potentials. The valence is correlated, with any shells just under it, and the rest is frozen. It isn't extrapolated to a complete basis.", "thermal_terms": "An ideal gas at 1 bar, of rigid rotors with PBE0-D3(BJ)'s unscaled harmonic vibrations. The entropy of modes under about 100 cm⁻¹ is damped by Grimme's formula. Only one conformer counts, so entropies and free energies of floppy molecules are rough. All the methods share these terms, and the spin–orbit shift.", "charges_and_bond_orders": "Intrinsic charges and spin populations come from the DFT code's own form of intrinsic atomic orbitals, and bond orders are Wiberg–Mayer indices in similar orbitals.", "spin_orbit_coupling": "Its shift is that of self-consistent two-component PBE0, in a triple-zeta basis with spin–orbit core potentials on heavy atoms. A light degenerate radical has its first-order lowering instead, and a free F, Cl or Br atom has its hydride's shift plus that lowering (an atom's from the DFT code's built-in PBE atom)."}, "check_against_measurements": "This reaction counts as unchecked, as the check had too few cases like it. On 30 measured transition metals' bond enthalpies (nearly all to F, Cl or methyl, and none of them to Zr or Hf), ωB97M-V is off by a mean of 18 kJ/mol (4.8%), and passes the marks that were set beforehand.", "check_of_the_search": "Of 139 random reactions that were searched again, with 2.5 times the effort and other random starts, 0 of 263 species and 2 of 32 saddles came out over 4 kJ/mol lower. The largest fall in a barrier was 41 kJ/mol (13%). The reaction enthalpies moved by a mean of 0.1 kJ/mol (0.04%). That leaves out 1 whose repeat hadn't ended.", "products_less_reactants": {"enthalpy_at_298_K_kJ_per_mol": {"ωB97M-V": 380.8, "PBE0-D3(BJ)": 361.4, "r²SCAN-D4": 350.2, "ωB97M(2)": 384.5, "CCSD(T)": 385.5}, "agreement": "The 5 values agree on its sign. They span 35 kJ/mol, or 9% of ωB97M-V's.", "its_parts_kJ_per_mol": {"ωB97M-V electronic energy": 391.4, "spin–orbit shift": 0.0, "PBE0-D3(BJ) zero-point energy": -12.4, "heating to 298 K": 1.9}, "PBE0-D3(BJ)_entropy_at_298_K_J_per_mol_K": 191, "ωB97M-V_Gibbs_energy_at_1_bar_kJ_per_mol": {"298 K": 324, "500 K": 284, "700 K": 245}, "D3(BJ)_dispersion's_part_of_PBE0's_value_kJ_per_mol": 22.0}, "the_broken_bond_in_PBE0-D3(BJ)": {"ligand": "NMe2", "distances_Å": {"Zr–N": 2.038}, "bond_order": 0.99, "relaxed_force_constant_N_per_m": 286, "ligand's_intrinsic_charge_e": -0.31, "ligand's_Bader_charge_e": -0.58, "electronic_energy_to_part_the_unrelaxed_fragments_kJ_per_mol": 404, "their_relaxation_afterwards_kJ_per_mol": {"the rest": -31, "the ligand": -2}}, "ceilings_on_the_rate": {"method": "A rough ceiling, as no path was searched: the equilibrium constant, times the rate at which the two products would rejoin if every collision of hard spheres 5 Å across did so, and at most kT/h. A barrier to rejoining, a change of spin or the need to line up makes the real rate lower, perhaps by powers of ten. It's the forward rate alone, in the high-pressure limit, so a small molecule at a reactor's pressure can be far slower, and a surface far faster. The rates aren't checked against measurements, and an error of 10 kJ/mol changes one 8-fold at 300 °C. The methods share their entropies, whose error can be tenfold too, and isn't in the spread.", "200 °C": {"log10_of_the_rate_per_s": {"ωB97M-V": -22.1, "PBE0-D3(BJ)": -20.0, "r²SCAN-D4": -18.8, "ωB97M(2)": -22.6, "CCSD(T)": -22.7}, "spread_across_methods_in_powers_of_ten": 3.9, "in_ωB97M-V": {"set_by": "the products' parting", "ΔH_kJ_per_mol": 379, "log10_of_the_prefactor_of_exp(−ΔH/RT)_per_s": 19.7}}, "300 °C": {"log10_of_the_rate_per_s": {"ωB97M-V": -14.8, "PBE0-D3(BJ)": -13.1, "r²SCAN-D4": -12.1, "ωB97M(2)": -15.2, "CCSD(T)": -15.3}, "spread_across_methods_in_powers_of_ten": 3.2, "in_ωB97M-V": {"set_by": "the products' parting", "ΔH_kJ_per_mol": 378, "log10_of_the_prefactor_of_exp(−ΔH/RT)_per_s": 19.6}}, "400 °C": {"log10_of_the_rate_per_s": {"ωB97M-V": -9.7, "PBE0-D3(BJ)": -8.2, "r²SCAN-D4": -7.3, "ωB97M(2)": -10.0, "CCSD(T)": -10.1}, "spread_across_methods_in_powers_of_ten": 2.7, "in_ωB97M-V": {"set_by": "the products' parting", "ΔH_kJ_per_mol": 377, "log10_of_the_prefactor_of_exp(−ΔH/RT)_per_s": 19.5}}}, "species": [{"species": "ZrEt(NMe2)3", "name": "tris(dimethylamido)(ethyl)zirconium", "formula": "C8H23N3Zr", "spin": "singlet", "starts_relaxed": {"by the learned potential": 32, "by DFT, until clearly higher": 1}, "in_PBE0-D3(BJ)": {"bonds_to_the_centre": [{"ligand": "Et", "count": 1, "distances_Å": {"Zr–C": 2.265}, "bond_order": 0.78, "relaxed_force_constant_N_per_m": 161, "ligand's_intrinsic_charge_e": -0.43}, {"ligand": "NMe2", "count": 3, "distances_Å": {"Zr–N": 2.036}, "bond_order": 1.0, "relaxed_force_constant_N_per_m": 287, "ligand's_intrinsic_charge_e": -0.31}], "angles_degrees": {"C–Zr–N": [105, 107], "N–Zr–N": [113]}, "centre's_charge_e": {"intrinsic": 1.35, "Bader": 2.32}, "dipole_moment_D": 1.46, "highest_filled_level_eV": -5.84, "orbital_gap_eV": 5.52, "zero_point_energy_kJ_per_mol": 806.1, "entropy_at_298_K_J_per_mol_K": 603, "strongest_harmonic_infrared_bands_[cm⁻¹,km/mol]": [[554, 154], [980, 366], [1292, 165], [2967, 624], [3006, 330]], "atoms_Å": "Zr 0.000 0.000 0.000; C -0.474 3.014 1.083; C -0.122 2.253 -0.193; H -1.472 2.751 1.445; H -0.465 4.103 0.954; H 0.226 2.788 1.894; H 0.855 2.589 -0.570; H -0.839 2.503 -0.988; C -0.781 -0.377 -2.796; N 0.314 -0.661 -1.900; C 1.424 -1.292 -2.557; H -1.602 0.125 -2.267; H -0.480 0.290 -3.616; H -1.198 -1.290 -3.245; H 2.232 -1.486 -1.848; H 1.830 -0.668 -3.367; H 1.139 -2.256 -3.005; C 1.707 -0.866 2.566; N 1.582 -0.328 1.240; C 2.838 0.140 0.707; H 0.739 -1.211 2.936; H 2.092 -0.120 3.277; H 2.395 -1.723 2.594; H 3.280 0.934 1.325; H 2.705 0.561 -0.299; H 3.579 -0.668 0.622; C -2.022 -0.185 2.134; N -1.781 -0.613 0.777; C -2.878 -1.364 0.231; H -1.178 0.404 2.516; H -2.158 -1.036 2.817; H -2.913 0.452 2.214; H -3.809 -0.779 0.217; H -3.078 -2.274 0.815; H -2.661 -1.674 -0.793"}}, {"species": "ZrEt(NMe2)2", "name": "bis(dimethylamido)(ethyl)zirconium", "formula": "C6H17N2Zr", "spin": "doublet", "⟨S²⟩_in_ωB97M-V": 0.752, "starts_relaxed": {"by the learned potential": 32, "by DFT, until clearly higher": 3}, "in_PBE0-D3(BJ)": {"bonds_to_the_centre": [{"ligand": "Et", "count": 1, "distances_Å": {"Zr–C": 2.238}, "bond_order": 0.84, "relaxed_force_constant_N_per_m": 153, "ligand's_intrinsic_charge_e": -0.4}, {"ligand": "NMe2", "count": 2, "distances_Å": {"Zr–N": 2.026}, "bond_order": 1.06, "relaxed_force_constant_N_per_m": 294, "ligand's_intrinsic_charge_e": -0.29}], "angles_degrees": {"C–Zr–N": [115, 122], "N–Zr–N": [123]}, "centre's_charge_e": {"intrinsic": 0.99, "Bader": 1.77}, "centre's_intrinsic_spin_population": 1.06, "dipole_moment_D": 1.09, "highest_filled_level_eV": -4.08, "orbital_gap_eV": 3.08, "zero_point_energy_kJ_per_mol": 590.9, "entropy_at_298_K_J_per_mol_K": 515, "strongest_harmonic_infrared_bands_[cm⁻¹,km/mol]": [[979, 200], [1290, 94], [2975, 450], [3015, 200], [3069, 95]], "atoms_Å": "Zr 0.000 0.000 0.000; C 3.156 -0.576 -0.897; C 1.997 -1.010 -0.011; H 2.892 -0.631 -1.958; H 4.054 -1.190 -0.766; H 3.451 0.458 -0.695; H 1.741 -2.066 -0.206; H 2.296 -0.981 1.051; C -1.610 2.358 -1.322; N -0.404 1.588 -1.191; C 0.649 2.055 -2.061; H -2.388 1.984 -0.653; H -2.009 2.318 -2.346; H -1.445 3.417 -1.075; H 0.924 3.096 -1.845; H 0.359 1.998 -3.119; H 1.555 1.450 -1.942; C -2.714 -0.377 1.520; N -1.357 -0.788 1.278; C -0.972 -1.921 2.086; H -3.429 -1.180 1.294; H -2.869 -0.083 2.568; H -2.979 0.482 0.898; H 0.063 -2.214 1.883; H -1.042 -1.698 3.160; H -1.604 -2.798 1.886"}}, {"species": "NMe2", "name": "dimethylaminyl radical", "formula": "C2H6N", "smiles": "C[N]C", "spin": "doublet", "⟨S²⟩_in_ωB97M-V": 0.754}], "run_times": ["search over shapes, conformers and spins, with the learned potential OrbMol-v2, 3 runs (9 to 35 atoms): 11 to 337 s each on 4 vCPUs (AMD EPYC).", "PBE0-D3(BJ) relaxations and vibrations, in the DFT code, 2 runs (26 to 35 atoms): 230 to 390 s each on 16 vCPUs (AMD EPYC).", "single points in four functionals, with PBE0's charges and bond orders, in the DFT code, 2 runs (26 to 35 atoms): 139 to 177 s each on 16 vCPUs (AMD EPYC).", "PBE0-D3(BJ) relaxations and vibrations, in the DFT code (9 atoms): 16 s on 4 vCPUs (AMD EPYC).", "single points in four functionals, with PBE0's charges and bond orders, in the DFT code (9 atoms): 31 s on 4 vCPUs (AMD EPYC).", "PBE0 single points without and with spin–orbit coupling, in the DFT code (35 atoms): 16 s on 16 vCPUs (AMD EPYC).", "CCSD(T) in a triple-zeta basis, and MP2 in a quadruple-zeta one, in the DFT code, 2 runs (26 to 35 atoms): 70 to 83 s each on one H200.", "PBE0 single points without and with spin–orbit coupling, in the DFT code (26 atoms): 125 s on 8 vCPUs (AMD EPYC).", "PBE0 single points without and with spin–orbit coupling, in the DFT code (9 atoms): 23 s on 4 vCPUs (AMD EPYC).", "CCSD(T) in a triple-zeta basis, and MP2 in a quadruple-zeta one, in the DFT code (9 atoms): 28 s on 8 vCPUs (AMD EPYC).", "PBE0-D3(BJ) single points of the two unrelaxed fragments, in the DFT code (26 atoms): 17 s on 8 vCPUs (AMD EPYC)."]}